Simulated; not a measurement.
{"material": "amorphous Y₀.₇Ga₀.₃O₁.₅ on InAs", "family": "amorphous insulators on silicon, germanium and other cubic channels", "design": {"channel": "InAs", "host": "Y", "guest": "Ga", "share": 0.3, "nitrogen": 0}, "what": "one periodic stack of amorphous Y₀.₇Ga₀.₃O₁.₅ and InAs(001), with two interfaces", "formula": "Ga18In48Y42As40O102", "method": "A stack is periodic, with two abrupt interfaces on InAs(001), and has no native oxide, interlayer, hydrogen or fixed charge. Both of the channel's faces end in In. The insulator has just enough extra anions to take the electrons of the faces' cut bonds. The insulator was melted and quenched between the faces by the learned potential PET-MAD, with every mass set to 25 u, under restraints that keep the channel whole, its back bonds free of anions, the anions apart and the film unpolarised. Then r²SCAN relaxed it for up to about eight steps at one k-point, with the channel's inner planes held, and lined up the two sides by the potentials at their atoms. The insulator's edges are medians over 6 cells of the glass alone, which PET-MAD quenched and r²SCAN relaxed. They are from PBE0 with 1/ε∞ of exact exchange, in one snapshot of PET-MAD's zero-point and 300 K vibrations. The channel's edges are HSE06's at r²SCAN's lattice, with the valence edge raised as spin–orbit coupling raises r²SCAN's. The code is our DFT code, but for the channel's lattice and spin–orbit shift and the glass's ε∞, which are VASP's.", "check_against_measurements": {"summary": "This method failed its check, against internal photoemission from one group on 12 channels and photoemission from seven groups on silicon. Between channels, a change in the insulator's conduction edge over the channel's valence edge was 0.68 eV off (root mean square), where 0.5 was allowed and predicting no change gives 0.70. A change of insulator was 0.69 eV off for electrons, against 0.64, and 0.87 for holes, against 0.92. Without silica, both were about twice as far off as predicting no change. Against internal photoemission, the conduction edges of insulators other than silica lay 0.5 eV too low on silicon, on average, and 0.5 eV too high on germanium. Barriers for holes were 0.7 eV too high on average, and Al₂O₃'s and HfO₂'s on silicon 0.9 to 2.3 eV too high. Nine of the alloy channels weren't compared, SiGe among them. The channel's gap, which the barrier for electrons subtracts, is unchecked, as are the density, the permittivity and the bonds.", "properties": {}}, "caveats": ["The potential feels no long-range field, and it sets where the ions near the interface end up, and so the interface's dipole. Melting eight pairs again in r²SCAN moved their mean barriers by up to 0.7 eV, and the standard errors leave that out.", "A stack has a gap if r²SCAN gives it over 0.3 eV at its one k-point. The others are averaged in, and the mean is unsound if they are the majority.", "By our own rule, a cell is partly crystallised if its cations' strongest Bragg peak is over half a perfect crystal's. Glassy ones have 0.15 to 0.4 of it, and some lie between.", "The hybrid's gaps of these glasses can miss those of real films by about 2 eV either way. Silica's is 9.9 eV against a measured 8.9 (Afanas'ev and Stesmans, 2000)."], "this_stack": {"electron_barrier_ev": 2.998, "hole_barrier_ev": 2.299, "r2scan_gap_at_one_k_point_ev": 1.259}, "mean_of_all_stacks": {"electron_barrier_ev": 2.841, "hole_barrier_ev": 2.455, "percent_with_a_gap": 100.0}, "partly_crystallised": false, "strongest_bragg_peak_of_the_cations": 0.149, "mean_atom_of_the_channel_faces": {"bonds_to_insulator_anions": 2.125, "bonds_to_insulator_cations": 0.125, "bonds_along_the_face": 0.0, "share_with_under_four_bonds": 0.0}, "largest_force_left_ev_angstrom": 0.094, "quench_ps": 13.8, "structure_from_learned_potential": {"lattice_angstrom": [[12.219, 0.0, 0.0], [0.0, 12.219, 0.0], [0.0, 0.0, 33.661]], "sites_fractional": [["In", 0.9877, 0.9762, 0.4516], ["In", 0.2275, 0.2103, 0.4638], ["In", 0.9832, 0.4631, 0.4507], ["In", 0.249, 0.7578, 0.4596], ["In", 0.4739, 0.9489, 0.4512], ["In", 0.7449, 0.2627, 0.4578], ["In", 0.496, 0.5284, 0.4596], ["In", 0.7591, 0.7382, 0.4498], ["As", 0.1306, 0.3535, 0.4114], ["As", 0.3739, 0.1167, 0.4146], ["As", 0.1247, 0.8661, 0.4077], ["As", 0.366, 0.6299, 0.4097], ["As", 0.6157, 0.3858, 0.4135], ["As", 0.8617, 0.1207, 0.4129], ["As", 0.6221, 0.8564, 0.4068], ["As", 0.8815, 0.61, 0.4066], ["In", 0.9933, 0.242, 0.3646], ["In", 0.2484, 0.999, 0.3641], ["In", 0.9994, 0.7454, 0.3622], ["In", 0.2462, 0.4952, 0.3649], ["In", 0.4969, 0.2509, 0.3661], ["In", 0.7447, 0.997, 0.3639], ["In", 0.4918, 0.7407, 0.3612], ["In", 0.7445, 0.4937, 0.363], ["As", 0.125, 0.125, 0.3176], ["As", 0.375, 0.375, 0.3176], ["As", 0.125, 0.625, 0.3176], ["As", 0.375, 0.875, 0.3176], ["As", 0.625, 0.125, 0.3176], ["As", 0.875, 0.375, 0.3176], ["As", 0.625, 0.625, 0.3176], ["As", 0.875, 0.875, 0.3176], ["In", 0.0, 0.0, 0.2722], ["In", 0.25, 0.25, 0.2722], ["In", 0.0, 0.5, 0.2722], ["In", 0.25, 0.75, 0.2722], ["In", 0.5, 0.0, 0.2722], ["In", 0.75, 0.25, 0.2722], ["In", 0.5, 0.5, 0.2722], ["In", 0.75, 0.75, 0.2722], ["As", 0.125, 0.375, 0.2269], ["As", 0.375, 0.125, 0.2269], ["As", 0.125, 0.875, 0.2269], ["As", 0.375, 0.625, 0.2269], ["As", 0.625, 0.375, 0.2269], ["As", 0.875, 0.125, 0.2269], ["As", 0.625, 0.875, 0.2269], ["As", 0.875, 0.625, 0.2269], ["In", 0.0, 0.25, 0.1815], ["In", 0.25, 0.0, 0.1815], ["In", 0.0, 0.75, 0.1815], ["In", 0.25, 0.5, 0.1815], ["In", 0.5, 0.25, 0.1815], ["In", 0.75, 0.0, 0.1815], ["In", 0.5, 0.75, 0.1815], ["In", 0.75, 0.5, 0.1815], ["As", 0.125, 0.125, 0.1361], ["As", 0.375, 0.375, 0.1361], ["As", 0.125, 0.625, 0.1361], ["As", 0.375, 0.875, 0.1361], ["As", 0.625, 0.125, 0.1361], ["As", 0.875, 0.375, 0.1361], ["As", 0.625, 0.625, 0.1361], ["As", 0.875, 0.875, 0.1361], ["In", 0.0004, 0.0004, 0.0889], ["In", 0.2486, 0.2531, 0.0895], ["In", 0.0059, 0.4951, 0.0903], ["In", 0.25, 0.7554, 0.0903], ["In", 0.5038, 0.9935, 0.0916], ["In", 0.7521, 0.2512, 0.0915], ["In", 0.5002, 0.4997, 0.0906], ["In", 0.754, 0.7494, 0.0916], ["As", 0.1451, 0.3922, 0.0402], ["As", 0.3664, 0.1098, 0.0474], ["As", 0.1204, 0.87, 0.0404], ["As", 0.3907, 0.6435, 0.045], ["As", 0.6351, 0.3826, 0.046], ["As", 0.8862, 0.1418, 0.0433], ["As", 0.6439, 0.8888, 0.0454], ["As", 0.8646, 0.609, 0.0492], ["In", 0.9915, 0.2941, 0.9994], ["In", 0.2419, 0.999, 0.9947], ["In", 0.9981, 0.7154, 0.0048], ["In", 0.2457, 0.5611, 0.9961], ["In", 0.5202, 0.2268, 0.016], ["In", 0.7476, 0.0377, 0.9983], ["In", 0.5513, 0.7367, 0.0018], ["In", 0.7528, 0.4988, 0.99], ["O", 0.363, 0.9793, 0.9461], ["O", 0.9874, 0.0843, 0.7581], ["O", 0.0863, 0.1141, 0.4807], ["Y", 0.9724, 0.2985, 0.6292], ["O", 0.865, 0.3641, 0.4827], ["O", 0.4101, 0.7799, 0.8759], ["O", 0.6681, 0.1393, 0.7246], ["Y", 0.352, 0.561, 0.5451], ["O", 0.6607, 0.6948, 0.8777], ["Y", 0.8767, 0.3644, 0.9135], ["O", 0.0529, 0.9038, 0.5077], ["O", 0.9718, 0.1113, 0.5538], ["O", 0.1138, 0.2854, 0.7936], ["Y", 0.7555, 0.277, 0.6929], ["Y", 0.5265, 0.5779, 0.7858], ["Y", 0.7138, 0.0241, 0.7729], ["O", 0.1986, 0.5412, 0.8447], ["O", 0.1072, 0.5065, 0.7582], ["Y", 0.7915, 0.6861, 0.8326], ["O", 0.2023, 0.0238, 0.5629], ["O", 0.9115, 0.3757, 0.778], ["Ga", 0.2464, 0.5586, 0.74], ["Y", 0.5047, 0.6408, 0.9021], ["Y", 0.8865, 0.55, 0.6757], ["Y", 0.4645, 0.7958, 0.72], ["Y", 0.4446, 0.1404, 0.6288], ["O", 0.3176, 0.1192, 0.7749], ["Y", 0.9445, 0.2085, 0.8044], ["Y", 0.1295, 0.5896, 0.6391], ["O", 0.8184, 0.9488, 0.72], ["O", 0.0983, 0.3298, 0.586], ["O", 0.5518, 0.803, 0.9445], ["O", 0.9043, 0.4264, 0.9774], ["O", 0.7274, 0.6036, 0.5742], ["Ga", 0.1855, 0.0845, 0.615], ["O", 0.5172, 0.0309, 0.6714], ["O", 0.7801, 0.3713, 0.6385], ["Y", 0.3326, 0.1688, 0.9312], ["Y", 0.6277, 0.4835, 0.6133], ["Y", 0.8284, 0.493, 0.5347], ["O", 0.545, 0.0426, 0.7956], ["O", 0.429, 0.7803, 0.6538], ["Ga", 0.0538, 0.8199, 0.6697], ["Y", 0.4183, 0.1255, 0.8346], ["O", 0.1744, 0.1125, 0.9568], ["O", 0.4481, 0.1463, 0.5361], ["Y", 0.0186, 0.8834, 0.8461], ["O", 0.2049, 0.2676, 0.5207], ["Y", 0.4712, 0.0923, 0.728], ["Y", 0.813, 0.7347, 0.6074], ["O", 0.8006, 0.1068, 0.8184], ["Y", 0.0405, 0.4547, 0.8285], ["O", 0.364, 0.555, 0.9498], ["Y", 0.0639, 0.354, 0.7284], ["O", 0.6096, 0.892, 0.7255], ["Y", 0.3737, 0.9608, 0.5438], ["O", 0.2789, 0.2034, 0.6108], ["O", 0.0782, 0.9234, 0.7093], ["O", 0.2768, 0.3367, 0.9111], ["Y", 0.03, 0.6732, 0.7583], ["O", 0.6721, 0.6435, 0.9722], ["O", 0.3652, 0.9453, 0.8292], ["Y", 0.6026, 0.2863, 0.9206], ["Y", 0.9561, 0.0589, 0.6906], ["O", 0.63, 0.9572, 0.8754], ["Y", 0.3342, 0.4263, 0.8557], ["O", 0.4986, 0.6408, 0.5086], ["Y", 0.027, 0.6632, 0.9094], ["O", 0.7222, 0.6155, 0.657], ["Y", 0.0806, 0.1654, 0.8991], ["Ga", 0.6292, 0.931, 0.5844], ["Ga", 0.3011, 0.8502, 0.6315], ["O", 0.4302, 0.5755, 0.8427], ["O", 0.9633, 0.6653, 0.5301], ["O", 0.0502, 0.1183, 0.6364], ["O", 0.6106, 0.1288, 0.9746], ["O", 0.7028, 0.5464, 0.8009], ["O", 0.7115, 0.8259, 0.7984], ["O", 0.2405, 0.3198, 0.728], ["O", 0.3665, 0.9323, 0.7377], ["O", 0.7284, 0.6335, 0.4969], ["O", 0.7246, 0.8968, 0.6253], ["Y", 0.497, 0.3192, 0.5408], ["O", 0.7093, 0.4143, 0.9387], ["Ga", 0.0866, 0.0376, 0.5295], ["O", 0.4892, 0.5937, 0.5914], ["O", 0.8043, 0.1268, 0.6437], ["O", 0.3879, 0.5034, 0.7521], ["O", 0.3523, 0.804, 0.5802], ["O", 0.1507, 0.937, 0.7987], ["O", 0.5994, 0.6584, 0.7305], ["Ga", 0.2878, 0.9695, 0.7808], ["O", 0.0288, 0.4688, 0.5117], ["O", 0.7536, 0.222, 0.8976], ["O", 0.4324, 0.2294, 0.6894], ["Ga", 0.2423, 0.3075, 0.5732], ["O", 0.4182, 0.434, 0.5005], ["O", 0.1199, 0.6419, 0.9684], ["O", 0.8994, 0.7737, 0.875], ["O", 0.9752, 0.0383, 0.8737], ["O", 0.6592, 0.2175, 0.5096], ["O", 0.2883, 0.9965, 0.6391], ["O", 0.7018, 0.0575, 0.5647], ["O", 0.2209, 0.6907, 0.7668], ["O", 0.6001, 0.7837, 0.5723], ["O", 0.9467, 0.8957, 0.6433], ["Y", 0.8798, 0.0047, 0.5965], ["O", 0.4877, 0.1438, 0.8963], ["Ga", 0.3879, 0.4124, 0.9385], ["O", 0.9319, 0.588, 0.8068], ["O", 0.7473, 0.9582, 0.9436], ["Y", 0.6851, 0.0002, 0.676], ["Ga", 0.4762, 0.739, 0.6031], ["Y", 0.0175, 0.284, 0.5285], ["Ga", 0.6467, 0.5464, 0.6989], ["Y", 0.2966, 0.6932, 0.827], ["O", 0.2169, 0.6427, 0.5025], ["O", 0.7488, 0.4458, 0.7214], ["Y", 0.5529, 0.9832, 0.9323], ["O", 0.4458, 0.2945, 0.9652], ["O", 0.5472, 0.9604, 0.5065], ["O", 0.8528, 0.6288, 0.7365], ["O", 0.5642, 0.2663, 0.6042], ["O", 0.0285, 0.6824, 0.6927], ["Y", 0.3815, 0.3979, 0.6944], ["O", 0.9609, 0.8304, 0.7852], ["O", 0.1764, 0.7724, 0.6425], ["Y", 0.5394, 0.866, 0.8283], ["O", 0.0279, 0.4367, 0.6684], ["O", 0.8846, 0.3356, 0.5685], ["Y", 0.2901, 0.9133, 0.8883], ["Ga", 0.5895, 0.0916, 0.5259], ["O", 0.4568, 0.7416, 0.7881], ["O", 0.9459, 0.6247, 0.6223], ["O", 0.3411, 0.8849, 0.4833], ["O", 0.5464, 0.4601, 0.6745], ["O", 0.489, 0.4257, 0.8974], ["Ga", 0.6249, 0.6621, 0.5366], ["O", 0.36, 0.398, 0.5758], ["O", 0.8591, 0.8549, 0.562], ["Ga", 0.2548, 0.2576, 0.7773], ["O", 0.6649, 0.4052, 0.5543], ["Ga", 0.097, 0.5953, 0.5324], ["O", 0.9316, 0.2455, 0.6981], ["Ga", 0.8209, 0.5006, 0.7702], ["Y", 0.7504, 0.7827, 0.7372], ["Y", 0.7478, 0.7741, 0.9294], ["O", 0.4948, 0.9889, 0.5909], ["Ga", 0.9368, 0.8094, 0.519], ["O", 0.8697, 0.8514, 0.4719], ["Ga", 0.0394, 0.9442, 0.7608], ["O", 0.9097, 0.7298, 0.9532], ["O", 0.9623, 0.5144, 0.8872], ["Y", 0.7868, 0.0604, 0.8807], ["O", 0.1533, 0.7961, 0.876], ["O", 0.9775, 0.2364, 0.9427], ["Y", 0.7301, 0.2471, 0.5826], ["O", 0.3615, 0.2946, 0.8154], ["O", 0.2534, 0.5351, 0.6854], ["O", 0.9887, 0.2905, 0.8614], ["O", 0.1813, 0.5706, 0.577], ["O", 0.2578, 0.0973, 0.8773]]}, "structure_after_r2scan": {"lattice_angstrom": [[12.219, 0.0, 0.0], [0.0, 12.219, 0.0], [0.0, 0.0, 33.661]], "sites_fractional": [["In", 0.9874, 0.9782, 0.4512], ["In", 0.2263, 0.2137, 0.464], ["In", 0.9825, 0.4652, 0.4512], ["In", 0.2471, 0.7616, 0.4604], ["In", 0.474, 0.9517, 0.4515], ["In", 0.7432, 0.2646, 0.4583], ["In", 0.4941, 0.531, 0.4596], ["In", 0.7585, 0.7385, 0.45], ["As", 0.1305, 0.3565, 0.4113], ["As", 0.3744, 0.12, 0.415], ["As", 0.1251, 0.8687, 0.4074], ["As", 0.3645, 0.6332, 0.4098], ["As", 0.6153, 0.3886, 0.4135], ["As", 0.8606, 0.1228, 0.4131], ["As", 0.6221, 0.8581, 0.4071], ["As", 0.8823, 0.6117, 0.4066], ["In", 0.9939, 0.243, 0.3653], ["In", 0.2506, 0.0011, 0.3646], ["In", 0.0003, 0.7468, 0.3625], ["In", 0.2472, 0.4966, 0.3654], ["In", 0.4981, 0.2518, 0.3667], ["In", 0.745, 0.9974, 0.3644], ["In", 0.4927, 0.7417, 0.3617], ["In", 0.7454, 0.4948, 0.3634], ["As", 0.125, 0.125, 0.3176], ["As", 0.375, 0.375, 0.3176], ["As", 0.125, 0.625, 0.3176], ["As", 0.375, 0.875, 0.3176], ["As", 0.625, 0.125, 0.3176], ["As", 0.875, 0.375, 0.3176], ["As", 0.625, 0.625, 0.3176], ["As", 0.875, 0.875, 0.3176], ["In", 0.0, 0.0, 0.2722], ["In", 0.25, 0.25, 0.2722], ["In", 0.0, 0.5, 0.2722], ["In", 0.25, 0.75, 0.2722], ["In", 0.5, 0.0, 0.2722], ["In", 0.75, 0.25, 0.2722], ["In", 0.5, 0.5, 0.2722], ["In", 0.75, 0.75, 0.2722], ["As", 0.125, 0.375, 0.2269], ["As", 0.375, 0.125, 0.2269], ["As", 0.125, 0.875, 0.2269], ["As", 0.375, 0.625, 0.2269], ["As", 0.625, 0.375, 0.2269], ["As", 0.875, 0.125, 0.2269], ["As", 0.625, 0.875, 0.2269], ["As", 0.875, 0.625, 0.2269], ["In", 0.0, 0.25, 0.1815], ["In", 0.25, 0.0, 0.1815], ["In", 0.0, 0.75, 0.1815], ["In", 0.25, 0.5, 0.1815], ["In", 0.5, 0.25, 0.1815], ["In", 0.75, 0.0, 0.1815], ["In", 0.5, 0.75, 0.1815], ["In", 0.75, 0.5, 0.1815], ["As", 0.125, 0.125, 0.1361], ["As", 0.375, 0.375, 0.1361], ["As", 0.125, 0.625, 0.1361], ["As", 0.375, 0.875, 0.1361], ["As", 0.625, 0.125, 0.1361], ["As", 0.875, 0.375, 0.1361], ["As", 0.625, 0.625, 0.1361], ["As", 0.875, 0.875, 0.1361], ["In", 0.0007, 0.0001, 0.0883], ["In", 0.249, 0.2533, 0.0891], ["In", 0.0063, 0.4952, 0.0897], ["In", 0.2505, 0.7545, 0.0895], ["In", 0.5037, 0.9933, 0.0912], ["In", 0.753, 0.2503, 0.0908], ["In", 0.5008, 0.4986, 0.0901], ["In", 0.7546, 0.7491, 0.0912], ["As", 0.1478, 0.3944, 0.0395], ["As", 0.3662, 0.1095, 0.047], ["As", 0.1204, 0.8689, 0.0392], ["As", 0.3929, 0.6434, 0.0441], ["As", 0.6363, 0.3825, 0.0452], ["As", 0.8873, 0.1415, 0.0421], ["As", 0.6443, 0.8882, 0.0449], ["As", 0.8626, 0.6067, 0.0487], ["In", 0.9936, 0.2957, 0.9985], ["In", 0.2441, 0.9984, 0.9938], ["In", 0.9972, 0.7125, 0.0038], ["In", 0.2476, 0.5634, 0.9946], ["In", 0.5203, 0.2261, 0.0152], ["In", 0.7468, 0.0372, 0.9973], ["In", 0.5529, 0.7361, 0.0002], ["In", 0.7539, 0.4974, 0.9884], ["O", 0.3635, 0.9788, 0.9449], ["O", 0.9831, 0.0842, 0.7572], ["O", 0.0861, 0.1157, 0.4791], ["Y", 0.9691, 0.2991, 0.6288], ["O", 0.8645, 0.3654, 0.482], ["O", 0.4088, 0.7819, 0.8746], ["O", 0.6685, 0.1407, 0.7241], ["Y", 0.3491, 0.5611, 0.5447], ["O", 0.6605, 0.6943, 0.8767], ["Y", 0.8779, 0.3621, 0.9126], ["O", 0.052, 0.907, 0.507], ["O", 0.9698, 0.1129, 0.5523], ["O", 0.1107, 0.2852, 0.7922], ["Y", 0.7549, 0.2789, 0.6931], ["Y", 0.5238, 0.5804, 0.7852], ["Y", 0.7127, 0.0245, 0.7722], ["O", 0.1974, 0.5398, 0.8431], ["O", 0.1039, 0.5069, 0.7573], ["Y", 0.7893, 0.6883, 0.8312], ["O", 0.2015, 0.0276, 0.5619], ["O", 0.9079, 0.375, 0.7768], ["Ga", 0.2436, 0.5592, 0.7398], ["Y", 0.5036, 0.6437, 0.901], ["Y", 0.8864, 0.5535, 0.6755], ["Y", 0.4614, 0.7975, 0.7193], ["Y", 0.4416, 0.1429, 0.6292], ["O", 0.3153, 0.1198, 0.7741], ["Y", 0.9423, 0.2083, 0.8036], ["Y", 0.1277, 0.5891, 0.6387], ["O", 0.8156, 0.9487, 0.7188], ["O", 0.0952, 0.3321, 0.5858], ["O", 0.5517, 0.8016, 0.943], ["O", 0.9071, 0.4278, 0.9762], ["O", 0.7267, 0.6069, 0.5737], ["Ga", 0.183, 0.0855, 0.6144], ["O", 0.5144, 0.0322, 0.6711], ["O", 0.7755, 0.3699, 0.6378], ["Y", 0.3327, 0.1698, 0.9307], ["Y", 0.6275, 0.4867, 0.6131], ["Y", 0.8254, 0.4945, 0.5347], ["O", 0.5431, 0.0441, 0.7947], ["O", 0.426, 0.7803, 0.6532], ["Ga", 0.0517, 0.82, 0.6692], ["Y", 0.4148, 0.1271, 0.8342], ["O", 0.1754, 0.1107, 0.956], ["O", 0.4455, 0.1484, 0.5346], ["Y", 0.0174, 0.8816, 0.8458], ["O", 0.2006, 0.2687, 0.5207], ["Y", 0.4701, 0.0923, 0.728], ["Y", 0.8138, 0.7379, 0.6069], ["O", 0.8029, 0.1023, 0.818], ["Y", 0.0395, 0.4529, 0.8277], ["O", 0.3653, 0.5557, 0.9484], ["Y", 0.0622, 0.3543, 0.7276], ["O", 0.6064, 0.8948, 0.725], ["Y", 0.3721, 0.9641, 0.544], ["O", 0.2757, 0.205, 0.6111], ["O", 0.0738, 0.9236, 0.7088], ["O", 0.2783, 0.3376, 0.9105], ["Y", 0.0275, 0.674, 0.7581], ["O", 0.6723, 0.6422, 0.9707], ["O", 0.3626, 0.9478, 0.8286], ["Y", 0.603, 0.2852, 0.9197], ["Y", 0.9532, 0.0595, 0.69], ["O", 0.6301, 0.9555, 0.8745], ["Y", 0.3342, 0.4277, 0.8553], ["O", 0.496, 0.6421, 0.5082], ["Y", 0.0269, 0.6599, 0.9086], ["O", 0.7219, 0.6181, 0.6567], ["Y", 0.0806, 0.1625, 0.8986], ["Ga", 0.6286, 0.9325, 0.5839], ["Ga", 0.2982, 0.8495, 0.6308], ["O", 0.4287, 0.5773, 0.842], ["O", 0.9616, 0.6689, 0.5291], ["O", 0.0466, 0.1174, 0.6351], ["O", 0.6103, 0.1282, 0.9737], ["O", 0.7002, 0.5487, 0.7996], ["O", 0.708, 0.8272, 0.7973], ["O", 0.2386, 0.3202, 0.7272], ["O", 0.364, 0.9331, 0.7371], ["O", 0.7241, 0.633, 0.4962], ["O", 0.7232, 0.8981, 0.6248], ["Y", 0.4954, 0.3208, 0.5403], ["O", 0.7113, 0.4124, 0.9372], ["Ga", 0.0862, 0.0414, 0.5285], ["O", 0.4886, 0.5953, 0.59], ["O", 0.8029, 0.1275, 0.6429], ["O", 0.3859, 0.5052, 0.7518], ["O", 0.3499, 0.8058, 0.5793], ["O", 0.1479, 0.9372, 0.7978], ["O", 0.5966, 0.6613, 0.7296], ["Ga", 0.2849, 0.9704, 0.7801], ["O", 0.0257, 0.4717, 0.5117], ["O", 0.7532, 0.22, 0.8964], ["O", 0.4333, 0.2319, 0.6897], ["Ga", 0.2392, 0.3083, 0.5733], ["O", 0.4157, 0.4341, 0.4993], ["O", 0.1206, 0.6421, 0.9673], ["O", 0.899, 0.7713, 0.8742], ["O", 0.9756, 0.0346, 0.8742], ["O", 0.6559, 0.2194, 0.5092], ["O", 0.2855, 0.9959, 0.6377], ["O", 0.7011, 0.0596, 0.5645], ["O", 0.2176, 0.6908, 0.7666], ["O", 0.5968, 0.7861, 0.5714], ["O", 0.9448, 0.8944, 0.642], ["Y", 0.8796, 0.0071, 0.5961], ["O", 0.4866, 0.1424, 0.8957], ["Ga", 0.3901, 0.4125, 0.9379], ["O", 0.9297, 0.5864, 0.8061], ["O", 0.7472, 0.9576, 0.9427], ["Y", 0.6827, 0.0021, 0.6754], ["Ga", 0.4736, 0.7404, 0.6023], ["Y", 0.0142, 0.2867, 0.5287], ["Ga", 0.6452, 0.5493, 0.6984], ["Y", 0.2935, 0.6937, 0.8266], ["O", 0.2149, 0.6423, 0.5015], ["O", 0.7473, 0.4483, 0.7206], ["Y", 0.553, 0.9829, 0.9311], ["O", 0.4472, 0.2942, 0.9646], ["O", 0.5474, 0.962, 0.5063], ["O", 0.8506, 0.6315, 0.7363], ["O", 0.5605, 0.2653, 0.603], ["O", 0.0255, 0.6831, 0.6926], ["Y", 0.3803, 0.3998, 0.6945], ["O", 0.9576, 0.8302, 0.785], ["O", 0.1737, 0.7718, 0.6418], ["Y", 0.5365, 0.8683, 0.8271], ["O", 0.0244, 0.4378, 0.6678], ["O", 0.8813, 0.3379, 0.5682], ["Y", 0.2888, 0.9135, 0.8878], ["Ga", 0.5877, 0.0932, 0.5264], ["O", 0.454, 0.7434, 0.787], ["O", 0.9451, 0.6259, 0.6217], ["O", 0.3402, 0.8891, 0.483], ["O", 0.5444, 0.4639, 0.6737], ["O", 0.4897, 0.4248, 0.8964], ["Ga", 0.622, 0.6636, 0.5365], ["O", 0.3569, 0.3989, 0.5745], ["O", 0.8566, 0.8583, 0.561], ["Ga", 0.2525, 0.2581, 0.7765], ["O", 0.6631, 0.4075, 0.554], ["Ga", 0.0948, 0.5982, 0.5323], ["O", 0.9303, 0.2459, 0.6969], ["Ga", 0.8199, 0.5024, 0.7698], ["Y", 0.7464, 0.7841, 0.7362], ["Y", 0.7483, 0.7731, 0.9285], ["O", 0.4949, 0.9929, 0.5901], ["Ga", 0.9358, 0.8131, 0.5185], ["O", 0.8696, 0.8527, 0.4707], ["Ga", 0.0354, 0.9443, 0.7605], ["O", 0.9094, 0.7267, 0.9521], ["O", 0.9646, 0.5105, 0.8865], ["Y", 0.7877, 0.058, 0.8804], ["O", 0.1538, 0.7942, 0.8743], ["O", 0.9788, 0.2356, 0.9422], ["Y", 0.7274, 0.2489, 0.583], ["O", 0.3583, 0.2954, 0.815], ["O", 0.2504, 0.5345, 0.6851], ["O", 0.9886, 0.2875, 0.8606], ["O", 0.1799, 0.5731, 0.5765], ["O", 0.2566, 0.0985, 0.8769]]}, "definitions": "The barrier for holes is the channel's valence edge less the insulator's, and that for electrons is the insulator's conduction edge less the channel's. By our own rule, the glass's valence edge passes over one filled level for every 20 anions, which in oxides usually puts it 0.2 to 0.7 eV under the highest, and with nitrogen can put it further. Its conduction edge passes over up to as many empty levels that are spread over fewer than ten atoms.", "run_times": ["r²SCAN and HSE06 on the channel's crystal in our DFT code (8 atoms): 52 s on 16 vCPUs (AMD EPYC).", "melt, quench and vibrations of the glass with PET-MAD, 6 runs (100 atoms): 1,458 to 2,044 s each on 4 vCPUs (AMD EPYC).", "r²SCAN relaxation of the glass in our DFT code, 6 runs (100 atoms): 153 to 437 s each on 16 vCPUs (AMD EPYC, Intel Xeon).", "levels of the glass in our DFT code, once with HSE06 and twice with dielectric-dependent PBE0, 6 runs (100 atoms): 248 to 917 s each on 16 vCPUs (AMD EPYC, Intel Xeon).", "melt and quench of the insulator on the channel with PET-MAD, 10 runs (250 atoms): 782 to 4,488 s each on 16 vCPUs (AMD EPYC, Intel Xeon).", "r²SCAN relaxation of the stack in our DFT code, 10 runs (250 atoms): 292 to 782 s each on 16 vCPUs (AMD EPYC, Intel Xeon)."]}